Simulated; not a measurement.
{"formula": "Ba2CaSeO6", "space_group": "Fm-3m", "property": "band gap under pressure", "method": {"name": "r²SCAN, from cells of slightly less and more volume with the shape and atoms relaxed, at 0 K", "program": "dft", "known_error": "In our tests of r²SCAN on nine mostly stiff crystals without moments, the gap's dE/d ln V was on average 1.0 eV from the measured one and its dE/dP 7 meV per GPa, though a soft crystal's error per GPa can be many times that."}, "notes": ["The remaining notes are on the crystal's structure and ground state.", "The gap in r²SCAN is typically 20 to 30% too narrow, by our tests."], "values": {"gap_slope_with_pressure_meV_per_GPa": 63.5, "gap_slope_with_log_volume_eV": -7.83, "least_direct_gap_slope_with_log_volume_eV": -7.83, "hydrostatic_bulk_modulus_GPa": 123}, "structure": {"cell": {"a": 8.203}, "sites": [["Ba", "8c", 0.25, 0.25, 0.25], ["Ca", "4a", 0, 0, 0], ["Se", "4b", 0.5, 0.5, 0.5], ["O", "24e", 0.2785, 0, 0]], "relaxed_in": "r²SCAN", "starting_structure": "a calculated one from the Materials Project"}, "ground_state": {"method": "r²SCAN", "program": "dft", "energy_above_hull_meV_per_atom": 0, "band_gap_eV": 3.07, "magnetic_order": "none"}, "notes_on_the_results": {"notes": ["With 2% less and more volume (steps of 0.02 in ln V), and the shape and atoms relaxed, the pressure changes by +2.58 and −2.35 GPa, which is a bulk modulus of 123 GPa.", "The r²SCAN gap changes by +159 meV when squeezed and by −154 meV when stretched, so dE/d ln V is −7.83 eV and dE/dP is 63.5 meV per GPa.", "The gap stays direct, so the least direct gap has nearly the same slope."]}, "run_times": {"this_property": ["r²SCAN relaxation in a fixed cell, 3 runs (10 atoms, 7×7×7 k-mesh): from 7 s (1 step) to 25 s (3 steps) on 4 vCPUs (AMD EPYC), summing to 44 s.", "r²SCAN single point with band energies, 3 runs (10 atoms, 4×4×4 k-mesh, bands at 22 k-points): 4 s each on 4 vCPUs (AMD EPYC), summing to 12 s.", "Together these used 3.7 vCPU-minutes."]}}